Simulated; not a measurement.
{"film": "amorphous In–Ga–Zn oxide (In:Ga:Zn = 2:1:1)", "defect": "one added H", "method": "Plane-wave PAW DFT in VASP 6.6.1, with the potentials In_d, Ga_d_GW, Zn, O and H, at 450 eV, in a periodic amorphous cell of about 72 metal atoms, made self-consistent at the one k-point (¼, ¼, ¼). Each run begins with a rough one in PBEsol, which in a charged cell gives a BRMIX warning, as it starts from neutral atoms. Every run is a single point at a structure that r²SCAN relaxed in our DFT code, in a cell that a learned potential had quenched. A defect's structure is a minimum from a search about one site. It needn't be the lowest there, nor its charge the stable one. The cell has one defect for about 100 O, and a uniform background cancels any charge. Its O are matched to the perfect film's by the least movement, which also names any vacant site, and a distance from the defect is from the nearest of that site and its H. r²SCAN and LAK are meta-GGAs, and HSE06 is a screened hybrid. A shift is a core electron's binding energy, as XPS sees it, less its element's mean in the perfect cell. An initial-state shift has no hole, and is that of the depth of r²SCAN's 1s level, for the metals too. A shift with the hole comes from the cost in total energy of taking an electron from one atom's O 1s, In 3d, Ga 2p or Zn 2p shell and out of the cell, while the valence electrons relax, without spin, and the atoms and the other core electrons are held. That cost less the 1s level's depth is set against its mean over eight O, or two atoms of that metal, drawn at random from the perfect cell, and the difference is added to the initial-state shift. A defect's cell is aligned with the perfect one on the levels of the half of the atoms that lie furthest from the defect. The atoms described are any hydroxyl's O, the nearest metal to any H on metal and, where electrons are trapped, the nearby metal or pair of metals whose spheres gain most s electrons in r²SCAN. Beside an H, those must also match the metals that hold the electrons in our DFT code. If that leaves no O or no metal, the most changed one is added, which is that within 4 Å whose 1s level the defect moves most, up or down. In, Ga and Zn count as bonded to O within 2.65, 2.35 and 2.5 Å, and to H within 2.45, 2.2 and 2.25, and H to O within 1.3.", "film's_making": "The film is modelled by 8 cubic, periodic and stoichiometric cells of 171 atoms, with no surface and no hydrogen of their own. A learned potential cooled each from a melt, at 10 K/ps from 1,900 to 700 K, at no pressure. r²SCAN relaxed the cells to zero pressure, though a cube keeps a shear stress of about 1 GPa, and aged them: it put a vacancy (neutral, and +2) or a proton at each O, or a hydride beside each metal atom, relaxed, undid that and relaxed again, and kept any form that was over 0.04 eV lower with no O–O or metal–metal bond. A wider search can still find lower ones. A sputtered or ALD film isn't made so, and its structure may differ.", "known_errors": "An initial-state shift can have the wrong sign beside a defect: in our first 450 or so defects, r²SCAN's hole added 0.4 to 1.0 eV at a hydroxyl, and took 0.3 to 1.0 eV from a metal with trapped electrons, 0.2 ± 0.1 from a hydride's metal and 0.1 ± 0.2 from an O beside a vacancy. Beside a charged defect that was alone, with no free carriers, the shifts would be roughly 0.2 eV higher for each positive charge and lower for each negative one, which can be 100% of them, and that isn't added. The few drawn atoms leave the zero of the shifts with a hole unsure by about 0.04 eV, or 8% of a shift of 0.5 eV. In five defects' cells, a cutoff of 600 eV or four k-points moved r²SCAN's shifts by at most 0.01 eV, or 2% of their mean size. Between gases, such shifts were within about 5% of those of PySCF with all electrons, though each metal had only two or three gases. No larger cell was tried, and no second code has repeated a film.", "lab_check": "Against hydroxyls' measured O 1s shifts in eight crystalline hydroxides and oxyhydroxides, r²SCAN's were 14% (0.16 eV) off on average, mostly too small, which passes our bar of 25%. LAK's and HSE06's were 12% off. In amorphous InGaZnO₄, ZnGa₂O₄ and ZnAl₂O₄, seven separations of O 1s from a metal's line, less the same in that metal's own oxide, were 92% (0.23 eV) off in r²SCAN, which misses that bar, though the sources themselves scatter by 0.1 to 0.3 eV. The shifts of metal–metal bonds in GaSe and InSe had the right sign and were 33% too small, but are too few for a test. No shift at a vacancy or a hydride was checked.", "series": "XPS shifts: added H atoms in amorphous In–Ga–Zn oxide (In:Ga:Zn = 2:1:1)", "cell": {"name": "cell 3, site 146", "atoms_with_no_defect": "In36 Ga18 Zn18 O99", "side_Å": 13.0, "film's_density_g/cm³": 6.1}, "charge": "+1", "hydrogen_is": "a hydroxyl", "atoms_within_4_Å_of_the_defect_or_described_below,_by_their_numbers_in_this_cell,_xyz_in_Å": "H 171: 0.00 0.00 0.00; O 162: -0.07 0.72 -0.69; O 160: 0.20 -1.41 0.98; O 116: -2.07 0.68 1.12; Zn 62: -1.04 -0.30 -2.20; Ga 45: -1.50 2.05 0.03; In 4: 1.94 1.23 -1.15; Ga 46: 2.01 -1.71 0.70; O 146: 2.47 -0.82 -0.85; In 16: -1.09 -0.65 2.51; O 82: -2.21 -1.39 -1.21; In 18: -1.01 -2.80 -0.15; O 112: 2.47 1.69 0.90; O 119: 0.08 1.08 3.10; O 107: -2.48 1.60 -1.49; O 156: -0.38 3.38 0.66; O 102: 1.25 -3.23 -0.67; O 141: 2.59 -0.79 2.37; In 14: -3.59 0.02 -0.58; O 76: 0.13 -1.90 -3.12; O 123: -2.31 -2.27 1.73; In 5: 1.07 2.84 2.22; O 131: 1.28 3.20 -1.82; O 89: -0.78 0.85 -3.74; O 136: 1.96 0.88 -3.29", "atoms": [{"line": "O 1s of atom 162", "is": "a hydroxyl's O", "neighbours_(and_how_many_O_each_metal_has)": "Zn at 2.06 Å (5 O), Ga at 2.08 Å (5 O), In at 2.12 Å (6 O); H at 0.997 Å", "from_the_defect_Å": 1.0, "in_the_perfect_film": "Ga at 1.84 Å (4 O), Zn at 1.94 Å (4 O), In at 2.03 Å (6 O)", "moved_from_there_Å": 0.13, "initial-state_shift_in_r²SCAN_eV": 0.83, "of_which_the_change_from_the_perfect_film_eV": 1.36, "shift_with_the_hole_eV": {"r²SCAN": 1.61, "LAK": 1.72, "HSE06": 1.59}}, {"line": "Ga 2p of atom 45", "is": "the most changed metal within 4 Å", "neighbours": "O at 1.84, 1.85, 1.86, 2.08 and 2.11 Å; nearest metal Zn at 2.87 Å", "from_the_defect_Å": 2.54, "in_the_perfect_film": "O at 1.84, 1.85, 1.85 and 1.86 Å; nearest metal In at 2.98 Å", "moved_from_there_Å": 0.37, "initial-state_shift_in_r²SCAN_eV": 0.18, "of_which_the_change_from_the_perfect_film_eV": 0.34, "shift_with_the_hole_eV": {"r²SCAN": 0.13, "LAK": 0.15, "HSE06": 0.13}}], "other_atoms_within_4_Å": {"columns": "the atom (and its neighbours), its distance from the defect in Å, its initial-state shift in r²SCAN, and the change in that from the perfect film, in eV", "rows": ["O 160 (In2Ga, was In2GaZn) 1.73 -0.07 -0.27", "O 116 (In3Ga) 2.45 -0.39 -0.08", "Zn 62 (5 O, was 4 O) 2.45 0.18 0.34", "In 4 (6 O) 2.57 -0.39 0.29", "Ga 46 (5 O) 2.73 0.13 -0.04", "O 146 (InGaZn) 2.74 0.17 0.03", "In 16 (6 O) 2.82 -0.10 -0.14", "O 82 (In2Zn) 2.87 -0.34 -0.03", "In 18 (6 O) 2.98 0.07 -0.12", "O 112 (In4) 3.12 -0.33 0.07", "O 119 (In4) 3.28 -0.08 0.04", "O 107 (InGaZn2, was InGaZn) 3.30 0.09 0.21", "O 156 (InGaZn2) 3.46 0.44 0.00", "O 102 (InGa2Zn) 3.52 0.10 -0.08", "O 141 (In3Ga) 3.60 0.26 0.03", "In 14 (5 O) 3.64 0.22 0.02", "O 76 (GaZn3) 3.65 0.43 -0.07", "O 123 (In3Zn) 3.67 0.18 0.04", "In 5 (6 O) 3.76 0.13 0.04", "O 131 (In2Zn2) 3.89 0.15 0.13", "O 89 (InZn3) 3.91 0.62 0.12", "O 136 (InGaZn) 3.93 -0.16 0.05"]}, "initial-state_shifts_in_r²SCAN_of_the_cell's_98_O_other_than_a_hydroxyl's": {"mean_change_from_the_perfect_film_of_the_15_within_4_Å_eV": 0.01, "greatest_eV": {"here": 1.01, "at_the_same_sites_in_the_perfect_film": 0.96}, "number_over_+0.8_eV": {"here": 1, "at_the_same_sites_in_the_perfect_film": 1}}, "rough_addition_to_the_shifts_beside_the_defect_if_it_were_alone,_with_no_background_or_free_carriers,_as_a_point_charge_in_the_film's_calculated_static_permittivity_eV": 0.19, "mean_seconds_for_one_hole_on_16_vCPUs,_with_the_last_two_starting_from_r²SCAN's_orbitals": {"the start in PBEsol": 259, "r²SCAN": 460, "LAK": 698, "HSE06": 3475}, "run_times": ["r²SCAN ground state, with core levels and field gradients, in VASP, 2 runs (171 to 172 atoms): 623 to 769 s each on 16 vCPUs (AMD EPYC, Intel Xeon).", "single points with a core hole in r²SCAN, then LAK, then HSE06, in VASP, 2 runs (172 atoms): 4,824 to 4,965 s each on 16 vCPUs (AMD EPYC, Intel Xeon).", "LAK ground state, with core levels and field gradients, in VASP (172 atoms): 653 s on 16 vCPUs (Intel Xeon).", "HSE06 ground state, with core levels and field gradients, in VASP (172 atoms): 3,589 s on 16 vCPUs (AMD EPYC)."]}